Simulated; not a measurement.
{"formula": "Mg2VNi3Sb3", "space_group": "Cc", "property": "magnetic ground state among collinear orders", "method": {"name": "r²SCAN", "program": "dft", "known_error": "On insulators without a U in our tests, it told rightly whether a magnet has a net moment or is an antiferromagnet in 124 of 135, missed measured ordered moments by 0.4 μB on average, and gave an order to 9 of 22 that really have none. Its competing phases and elements may have used one too. Put on one zero, their energies agreed within 0.13 meV per atom in nine of ten, but about one magnetic run in fifty ended in another state."}, "notes": ["The values leave out spin–orbit coupling."], "caution": "Some of these results are doubtful; see the notes after them.", "values": {"magnetic_order": "none", "kind_of_order_is_decided_in_this_method": true, "net_moment_μB_per_formula_unit": 0.0}, "structure": {"cell": {"a": 7.28, "b": 12.596, "c": 7.276, "beta": 109.42}, "sites": [["Mg", "4a", 0, 0.0834, 0], ["Mg", "4a", 0.0065, 0.2497, 0.5001], ["V", "4a", 0.0076, 0.4165, 0.0053], ["Ni", "4a", 0.3564, 0.4161, 0.1193], ["Ni", "4a", 0.3884, 0.2377, 0.6196], ["Ni", "4a", 0.3913, 0.0743, 0.1388], ["Sb", "4a", 0.2506, 0.0823, 0.7566], ["Sb", "4a", 0.2551, 0.4137, 0.7485], ["Sb", "4a", 0.2571, 0.2462, 0.2502]], "relaxed_in": "r²SCAN", "starting_structure": "a calculated one from the Open Quantum Materials Database"}, "ground_state": {"method": "r²SCAN", "program": "dft", "energy_above_hull_meV_per_atom": 0}, "notes_on_the_results": {"notes": ["No moments survive from a start with parallel spins.", "Without spin–orbit coupling, a narrow gap in r²SCAN of a compound of Sb, Te, Hg or Tl can be too wide as well as too narrow."]}}